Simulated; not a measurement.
{"formula": "Rb3La3US8", "space_group": "R-3m", "property": "orbital make-up of the electronic states", "method": {"name": "r²SCAN+rVV10, with Löwdin's projections of the states", "program": "our DFT code", "known_error": "In our tests on 61 crystals, our DFT code and VASP agreed within 0.05 eV on a centre and 1 point on a share nine times in ten, but another choice of orbitals often changes a share by 10 to 60% of itself, and typically moves a centre by 0.1 eV, or by 0.3 for an early metal's d and 0.7 for a metal's p."}, "notes": ["Our DFT code projects the states on free atoms' orbitals, made orthogonal by Löwdin's method, and our own script averages over energy, so counts and shares are approximate.", "A shell's centre is the mean energy of the middle 80% of its filled states, over all its element's atoms, and its marks are the means around their 10% and 90% points. Its count includes its share of the bonds, so a formally empty shell has one too.", "Energies are from the valence-band top, and states are counted down to −12 eV, or −17 for Rb 4p, La 5d, U 6d and S 3p. A shell may have gaps between its marks, so its centre is a mean and needn't be a level. Weight in a distant band can pull a mark far out, and the centre too.", "In reality the 5f states of U are much changed by spin–orbit coupling and by correlation, which are left out, so their figures are only a rough guide.", "The shares of the highest filled and the lowest empty state are means over any states that are degenerate with them. Those within 0.3 eV can differ, since a flatter band nearby can outweigh that state.", "The rest of the states lies in shells that aren't named, such as most elements' outer s, or in no orbital, as between the atoms. Most metals' empty p shells aren't projected on, so their neighbours' counts and shares take in part of that weight.", "The d shells of La and U are wide enough to take in part of the neighbours' states, so their weight in the filled states can be too high.", "The f shell of La is empty in the free atom, so its count is mixed in from other states, and its weight in the filled states depends much on the projection.", "These states are calculated without spin–orbit coupling, which would split Rb 4p.", "The remaining notes are on the crystal's structure and ground state.", "A partly filled 5f shell has several states in r²SCAN, and a calculation can end in one that is up to 0.1 eV per atom above the lowest, with another gap and another ranking of the magnetic orders.", "The ground state's moments on uranium are the spins alone, without the orbital moments that spin–orbit coupling brings. The real moments on uranium, and their order, may be quite different, or they may vanish.", "r²SCAN puts the filled 5f levels of uranium too high and the empty ones too low, so the real gap may be much wider than r²SCAN's.", "r²SCAN+rVV10 can choose the wrong magnetic order, or give one to a crystal that really has none."], "caution": "The crystal's structure or ground state is in some doubt; see the notes after the results.", "values": {"filled_shells": {"Rb 4p": {"electrons_per_atom": 6.0, "centre_eV": -11.34, "lower_mark_eV": -11.9, "upper_mark_eV": -11.1}, "La 5d": {"electrons_per_atom": 1.7, "centre_eV": null, "lower_mark_eV": null, "upper_mark_eV": -2.3}, "La 4f": {"electrons_per_atom": 0.2, "centre_eV": -2.18, "lower_mark_eV": -3.2, "upper_mark_eV": -1.8}, "U 6d": {"electrons_per_atom": 2.3, "centre_eV": null, "lower_mark_eV": null, "upper_mark_eV": -2.7}, "U 5f": {"electrons_per_atom": 2.8, "centre_eV": -0.94, "lower_mark_eV": -2.5, "upper_mark_eV": -0.1}, "S 3p": {"electrons_per_atom": 4.8, "centre_eV": -2.67, "lower_mark_eV": -3.6, "upper_mark_eV": -1.9}}, "shares_within_0.3_eV_of_the_valence_band_top_percent": {"U 5f": 81, "S 3p": 12, "La 5d": 4, "La 4f": 1, "the rest": 2}, "shares_within_0.3_eV_of_the_conduction_band_bottom_percent": {"U 5f": 79, "La 5d": 8, "S 3p": 8, "La 4f": 2, "the rest": 3}, "shares_of_the_highest_filled_state_percent": {"U 5f": 77, "S 3p": 19, "La 4f": 3, "the rest": 1}, "shares_of_the_lowest_empty_state_percent": {"U 5f": 78, "La 5d": 13, "S 3p": 5, "La 4f": 1, "the rest": 3}, "other_spins_edge_below_the_valence_band_top_eV": 1.7, "other_spins_edge_above_the_conduction_band_bottom_eV": 0.75, "top_and_bottom_have_opposite_spins": false}, "structure": {"cell": {"a": 8.477, "c": 23.007}, "sites": [["Rb", "9d", 0.5, 0, 0.5], ["La", "9e", 0.5, 0, 0], ["U", "3a", 0, 0, 0], ["S", "6c", 0, 0, 0.2666], ["S", "18h", 0.1578, 0.8422, 0.0633]], "relaxed_in": "r²SCAN+rVV10", "starting_structure": "a calculated one from the Alexandria database"}, "ground_state": {"method": "r²SCAN+rVV10", "program": "our DFT code", "energy_above_hull_meV_per_atom": 31, "magnetic_order": "ferromagnetic", "kind_of_order_is_decided_in_this_method": false}, "notes_on_the_results": {"notes": ["Part of La 5d lies far down, among the s bands, which pull its lower mark down to −12.3 eV, and can pull its centre too, which comes out at −3.97 eV, so neither is given as a value.", "Part of U 6d lies far down, among the s bands, which pull its lower mark down to −12.5 eV, and can pull its centre too, which comes out at −4.73 eV, so neither is given as a value.", "The highest energy at which Rb 4p holds most of the states is −10.93 eV, and the next band begins 6.80 eV above that.", "The remaining notes are on the crystal's structure and ground state.", "The magnetic order is undecided, since an order that lay near or below parallel spins in rougher runs has no final run on this structure.", "A distortion to a lower symmetry shifts atoms by up to 0.01 Å, which is averaged out in the structure that is given."]}, "run_times": {"this_property": ["Our DFT code, r²SCAN+rVV10 single point with density of states (30 atoms, 48 k-points, 210-point k-mesh for the density of states, spin-polarised): 14 min on 32 vCPUs (Intel Xeon)."]}}